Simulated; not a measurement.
{"formula": "ZnMnF4", "space_group": "Cc", "property": "altermagnetism and spin splitting", "method": {"name": "r²SCAN+U (U = 1.7 eV on Mn)", "program": "dft", "known_error": "Its classing of a given order agreed with a second analysis for all 137 antiferromagnets in our tests, and r²SCAN overstated the largest splitting by 40% in the one metal that we set against photoemission (Yang et al., arXiv:2405.12575)."}, "notes": ["These values belong to the calculated collinear order, which may well not be the real one, and another order would have others.", "The remaining notes are on the crystal's structure and ground state.", "In our tests on five chlorides and bromides, the gap in r²SCAN with a U was up to 1.5 eV too narrow. We have tested no fluoride, whose gap may be several eV too narrow.", "r²SCAN+U can choose the wrong magnetic order, or give one to a crystal that really has none."], "structure": {"cell": {"a": 11.104, "b": 5.285, "c": 5.126, "beta": 112.26}, "sites": [["Zn", "4a", 0, 0.2049, 0], ["Mn", "4a", 0.2447, 0.2375, 0.7686], ["F", "4a", 0.12, 0.0572, 0.3917], ["F", "4a", 0.1421, 0.4306, 0.9992], ["F", "4a", 0.3678, 0.0923, 0.5631], ["F", "4a", 0.3992, 0.405, 0.0909]], "relaxed_in": "r²SCAN+U (U = 1.7 eV on Mn)", "starting_structure": "a calculated one from the Materials Project"}, "values": {"is_altermagnet": true, "largest_spin_moment_within_a_sphere_μB": 4.24, "wave_type": "d", "mean_splitting_in_the_top_1_eV_of_filled_states_eV": 0.072, "mean_splitting_in_the_bottom_1_eV_of_empty_states_eV": 0.015, "largest_splitting_in_those_filled_states_eV": 0.256, "is_clearly_below_other_sorts_of_order": false, "best_other_order_less_best_altermagnet_meV_per_magnetic_atom": -0.1}, "ground_state": {"method": "r²SCAN+U", "program": "dft", "energy_above_hull_meV_per_atom": 49, "magnetic_order": "antiferromagnetic"}, "notes_on_the_results": {"notes": ["In the calculated order, spins are opposed in all of the Mn–Mn pairs at 3.59 Å and in all at 3.78 Å. The real crystal's pattern can be another.", "It is an altermagnet, of d-wave type. No translation or inversion takes one spin's atoms to the other's, but a glide reflection does. So the two spins' bands are split, with a sign that changes across two surfaces through Γ. Of the orders that were searched, the best that isn't an altermagnet lies within 0.5 meV per Mn of it, which is too close to rank. An order that alternates from cell to cell is no altermagnet. For each of the 5 distinct ways to double the cell, the one that is most like this order was also run, with no atom moved from this order's own relaxed structure. The lowest of those, which alternates across the (100) planes, lies within 0.5 meV per Mn of it, which is too close to rank. The energy that is given for the best other order counts the lowest of the doubled cells too.", "The splittings leave out spin–orbit coupling, and are between each band and the same band of the other spin at its k-point. A mean splitting is over a mesh of 1,009 k-points that is skewed to keep off the planes where symmetry allows no splitting. The largest splitting found in the top 1 eV of the filled states is 0.26 eV, between −0.73 and −0.48 eV from the valence top, at the zone-boundary point k = (0.5, 0.5, 0). Bands are paired in order of energy, which understates a splitting where they cross. Here k is in the reciprocal axes of the conventional cell.", "The remaining notes are on the crystal's structure and ground state.", "The crystal's relaxation began in space group P1 with 12 atoms in the primitive cell, and ended within 0.03 Å of the higher symmetry of space group Cc.", "Another structure of this formula, one from Alexandria in space group P2_1/c, lies 46 meV per atom below the crystal."]}, "run_times": {"this_property": ["r²SCAN+U single point with band energies, 2 runs (12 atoms, 288 k-points, bands at 252 k-points, spin-polarised): 21 to 38 s each on 16 vCPUs (AMD EPYC).", "r²SCAN+U single point, 6 runs (spin-polarised): from 13 s to 44 s (both of those: 24 atoms, 96 k-points) on 16 vCPUs, summing to 2.9 min.", "Together these used 62 vCPU-minutes."]}}